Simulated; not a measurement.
{"formula": "Ca3Ir2Al2", "space_group": "Pbcm", "property": "electric field gradients and quadrupole couplings", "method": {"name": "r²SCAN", "program": "dft", "known_error": "These runs use's own PAW data, which differ from the ground state's."}, "notes": ["The gradients are for atoms at rest. Vzz is the tensor's principal value of largest size. A coupling is the size of eQVzz/h, for the isotope's tabulated quadrupole moment Q (Stone, IAEA, INDC(NDS)-0833, 2021). A site's number counts its element's sites in the structure's order.", "Spin–orbit coupling is left out, which can move the gradients at and beside Ir. In our tests it moved some heavy elements' by next to nothing, and Bi's in Bi₂Se₃ by over half."], "caution": "Some of these results are doubtful; see the notes after them.", "values": {"sites": {"Ca1": {"Vzz_1e21_V_per_m2": 3.16, "asymmetry": 0.34, "isotope": "43Ca", "quadrupole_coupling_size_MHz": 3.12, "highest_NQR_line_MHz": 0.66}, "Ca2": {"Vzz_1e21_V_per_m2": 4.08, "asymmetry": 0.97, "isotope": "43Ca", "quadrupole_coupling_size_MHz": 4.03, "highest_NQR_line_MHz": 0.776}, "Ir": {"Vzz_1e21_V_per_m2": -28.1, "asymmetry": 0.67, "Vzz_axis": "towards a neighbouring Al", "isotope": "191Ir", "quadrupole_coupling_size_MHz": 555, "highest_NQR_line_MHz": 297}, "Al1": {"Vzz_1e21_V_per_m2": -3.1, "asymmetry": 0.59, "isotope": "27Al", "quadrupole_coupling_size_MHz": 11.0, "highest_NQR_line_MHz": 3.12}, "Al2": {"Vzz_1e21_V_per_m2": -4.82, "asymmetry": 0.66, "isotope": "27Al", "quadrupole_coupling_size_MHz": 17.1, "highest_NQR_line_MHz": 4.77}}}, "structure": {"cell": {"a": 5.894, "b": 7.729, "c": 13.823}, "sites": [["Ca", "4d", 0.1232, 0.2381, 0.25], ["Ca", "8e", 0.3597, 0.6054, 0.5946], ["Ir", "8e", 0.1444, 0.5263, 0.0925], ["Al", "4c", 0.0866, 0.25, 0], ["Al", "4d", 0.3339, 0.5827, 0.25]], "relaxed_in": "r²SCAN", "starting_structure": "a calculated one from the Alexandria database"}, "ground_state": {"method": "r²SCAN", "program": "dft", "energy_above_hull_meV_per_atom": 30, "magnetic_order": "none"}, "notes_on_the_results": {"notes": ["By Löwdin's projections in the DFT code, Ir's d orbitals hold 8.33 electrons, and dxy + dx²−y² − (dxz + dyz)/2 − dz² is +0.12, with z along the axis of Vzz. These counts move charge from anions to cations, so they compare only between sites with like neighbours, and to about 0.03 electron. A positive imbalance makes Vzz more positive, but uneven p orbitals, which aren't counted, often outweigh it.", "The gradient at Ir is less sure than the known error says.", "At Ca1, Ca2, Al1 and Al2, a coarser mesh of k-points may change the gradient by up to a quarter, or by 0.04 × 10²¹ V/m² where it is small.", "Where the asymmetry is near 1, Vzz's sign and axis say little."]}, "run_times": {"this_property": ["r²SCAN single point with electric field gradients (28 atoms, 168 k-points): 5.4 min on 4 vCPUs (Intel Xeon).", "r²SCAN single point with electric field gradients on a coarser k-mesh as a check (28 atoms, 80 k-points): 86 s on 4 vCPUs (Intel Xeon).", "r²SCAN single point (28 atoms, 150 k-points): 31 s on 16 vCPUs (Intel Xeon).", "Together these used 35 vCPU-minutes."]}}